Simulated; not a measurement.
{"formula": "Ca2N", "space_group": "Fd-3m", "property": "band gap", "method": {"name": "HSE06, without phonons or spin–orbit coupling", "program": "dft", "known_error": "In our tests HSE06 closed several narrow gaps, of up to 0.3 eV, and an optical one of 0.75 eV. A zero can also be false where the real crystal has a lower symmetry."}, "notes": ["The calculation keeps the crystal's symmetry, so it could miss a gap that needs orbitals or charges to order, or atoms to pair."], "caution": "The crystal's structure or ground state is in some doubt; see the notes after the results.", "values": {"band_gap_eV": 0.0}, "structure": {"origin_choice": 2, "cell": {"a": 10.34}, "sites": [["Ca", "32e", 0.2348, 0.2348, 0.2348], ["N", "16c", 0, 0, 0]], "relaxed_in": "r²SCAN", "starting_structure": "a guess, made by putting other elements into another crystal's structure, and relaxing or resizing it with learned potentials"}, "ground_state": {"method": "r²SCAN", "program": "dft", "energy_above_hull_meV_per_atom": 17, "band_gap_eV": 0.0, "magnetic_order": "none"}, "notes_on_the_results": {"notes": ["The valence and conduction bands overlap, by at least 0.13 eV.", "The remaining notes are on the crystal's structure and ground state.", "The crystal lies 17 meV per atom above another structure of this formula, a measured one (COD 2200084) in space group R-3m.", "The ground state's bands, in r²SCAN, touch or overlap only slightly, and that functional can close a real gap."]}, "run_times": {"this_property": ["HSE06 single point with band energies (12 atoms, 4×4×4 k-mesh, bands at 1 k-point): 22 s on 16 vCPUs (Intel Xeon)."]}}